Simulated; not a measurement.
{"material": "amorphous Zr₀.₉Dy₀.₁O₁.₉₅ on GaN", "family": "amorphous insulators on GaN and silicon carbide", "design": {"channel": "GaN", "host": "Zr", "guest": "Dy", "share": 0.1, "nitrogen": 0}, "what": "one periodic stack of amorphous Zr₀.₉Dy₀.₁O₁.₉₅ and GaN(0001), with two interfaces", "formula": "Dy4Ga120Zr32H18N120O79", "method": "Quenched from the melt with the learned potential PET-MAD, and partly relaxed in r²SCAN (our DFT code) with the channel's inner planes held. The barriers use this stack's line-up, HSE06 edges for the channel, and dielectric-dependent PBE0 edges for the vibrating glass. The channel is two mirrored halves, whose backs are capped with hydrogen and face each other across a gap.", "check_against_measurements": {"summary": "Barriers for holes were compared with 18 photoemission values from three groups, mostly of simple oxides on GaN. A change of insulator within one group's values was 0.63 eV off, against 1.03 eV for predicting no change, but among the metal oxides alone it was hardly better than predicting no change. Barriers for electrons failed the same check (1.6 eV off, no better than no change), and oxynitrides, the interface's own dipole and the other properties are unchecked.", "properties": {"barrier for holes": {"bar": "missed, with an error in a change of 0.63 eV, where 0.5 was allowed and predicting no change gives 1.03", "least_change_taken_as_resolved": "0.65 eV"}}, "failed": {"barrier for electrons": "an error in a change of 1.63 eV, against a bar of 0.50 and 1.60 for predicting no change"}}, "known_limit": "Against 12 measured cases on GaN and SiC, ten of this method's conduction edges were within about 0.8 eV, as often high as low. MgO's was about 3 eV too low, and that of an oxide of Al and Ti 1.5 eV too high. So a change in the barrier for electrons between insulators was no better than predicting none. Where our DFT code holds a lanthanide's 4f shell in the core, it uses pslibrary's PAW files with an added f projector. That projector was set by agreement with VASP, so a repeat in VASP isn't wholly independent.", "caveats": ["The learned potential treated Dy as Y. DFT has Dy with its 4f shell in the core, so the edges leave out any 4f levels.", "By our own rule, a cell is partly crystallised if its cations' strongest Bragg peak is over half a perfect crystal's. Glassy ones have 0.15 to 0.4 of it, and some lie between.", "The hybrid's gaps of these glasses can miss those of real films by about 2 eV either way. Silica's is 9.9 eV against a measured 8.9 (Afanas'ev and Stesmans, 2000), and MgO's barriers on GaN are 2.3 eV for holes and 0.1 for electrons, against a measured 1.2 and 2.8 (Supardan and colleagues, 2019)."], "against_photoemission": "This very pair wasn't compared. In the check's ZrO₂ on GaN, the insulator's conduction edge over the channel's valence edge is 0.32 eV below one group's measured value, and the barrier for holes is 0.75 eV above one group's measured value. This design may miss by another amount.", "quench_ps": 13.8, "partly_crystallised": false, "strongest_bragg_peak_of_the_cations": 0.343, "barriers_ev": {"electrons": 1.142, "holes": 1.202}, "r2scan_gap_at_one_k_point_ev": 2.424, "largest_force_left_ev_angstrom": 0.078, "structure_from_learned_potential": {"lattice_angstrom": [[9.567, 5.524, 0.0], [-9.567, 5.524, 0.0], [0.0, 0.0, 44.632]], "sites_fractional": [["Ga", 0.0035, 0.5024, 0.6289], ["Ga", 0.1737, 0.8338, 0.628], ["Ga", 0.9992, 0.9953, 0.6289], ["Ga", 0.1681, 0.3302, 0.6301], ["Ga", 0.3335, 0.6609, 0.6301], ["Ga", 0.3306, 0.1657, 0.628], ["Ga", 0.5025, 0.4982, 0.628], ["Ga", 0.6712, 0.8328, 0.6298], ["Ga", 0.5066, 0.0023, 0.6289], ["Ga", 0.6721, 0.3295, 0.627], ["Ga", 0.8301, 0.658, 0.6284], ["Ga", 0.8382, 0.1673, 0.6278], ["N", 0.1723, 0.6671, 0.6138], ["N", 0.3388, 0.0026, 0.614], ["N", 0.1633, 0.163, 0.6141], ["N", 0.3349, 0.4962, 0.6148], ["N", 0.5016, 0.8309, 0.6164], ["N", 0.5022, 0.3305, 0.6147], ["N", 0.667, 0.6648, 0.614], ["N", 0.8357, 0.9988, 0.6142], ["N", 0.6705, 0.1644, 0.613], ["N", 0.8357, 0.4977, 0.6134], ["N", 0.0006, 0.8279, 0.6156], ["N", 0.0058, 0.3363, 0.6149], ["Ga", 0.1677, 0.6666, 0.5705], ["Ga", 0.3344, 0.0005, 0.5705], ["Ga", 0.1659, 0.1663, 0.5705], ["Ga", 0.3331, 0.4995, 0.5709], ["Ga", 0.5, 0.8327, 0.5715], ["Ga", 0.5002, 0.3329, 0.5706], ["Ga", 0.6666, 0.6666, 0.5705], ["Ga", 0.8336, 0.9997, 0.5706], ["Ga", 0.667, 0.1661, 0.5699], ["Ga", 0.8341, 0.5, 0.5701], ["Ga", 0.0002, 0.8326, 0.571], ["Ga", 0.0012, 0.3342, 0.5709], ["N", 0.0, 0.5, 0.5561], ["N", 0.1667, 0.8333, 0.5561], ["N", 0.0, 0.0, 0.5561], ["N", 0.1667, 0.3333, 0.5561], ["N", 0.3333, 0.6667, 0.5561], ["N", 0.3333, 0.1667, 0.5561], ["N", 0.5, 0.5, 0.5561], ["N", 0.6667, 0.8333, 0.5561], ["N", 0.5, 0.0, 0.5561], ["N", 0.6667, 0.3333, 0.5561], ["N", 0.8333, 0.6667, 0.5561], ["N", 0.8333, 0.1667, 0.5561], ["Ga", 0.0, 0.5, 0.5123], ["Ga", 0.1667, 0.8333, 0.5123], ["Ga", 0.0, 0.0, 0.5123], ["Ga", 0.1667, 0.3333, 0.5123], ["Ga", 0.3333, 0.6667, 0.5123], ["Ga", 0.3333, 0.1667, 0.5123], ["Ga", 0.5, 0.5, 0.5123], ["Ga", 0.6667, 0.8333, 0.5123], ["Ga", 0.5, 0.0, 0.5123], ["Ga", 0.6667, 0.3333, 0.5123], ["Ga", 0.8333, 0.6667, 0.5123], ["Ga", 0.8333, 0.1667, 0.5123], ["N", 0.1667, 0.6667, 0.4979], ["N", 0.3333, 1.0, 0.4979], ["N", 0.1667, 0.1667, 0.4979], ["N", 0.3333, 0.5, 0.4979], ["N", 0.5, 0.8333, 0.4979], ["N", 0.5, 0.3333, 0.4979], ["N", 0.6667, 0.6667, 0.4979], ["N", 0.8333, 1.0, 0.4979], ["N", 0.6667, 0.1667, 0.4979], ["N", 0.8333, 0.5, 0.4979], ["N", 0.0, 0.8333, 0.4979], ["N", 1.0, 0.3333, 0.4979], ["Ga", 0.1667, 0.6667, 0.4541], ["Ga", 0.3333, 1.0, 0.4541], ["Ga", 0.1667, 0.1667, 0.4541], ["Ga", 0.3333, 0.5, 0.4541], ["Ga", 0.5, 0.8333, 0.4541], ["Ga", 0.5, 0.3333, 0.4541], ["Ga", 0.6667, 0.6667, 0.4541], ["Ga", 0.8333, 1.0, 0.4541], ["Ga", 0.6667, 0.1667, 0.4541], ["Ga", 0.8333, 0.5, 0.4541], ["Ga", 0.0, 0.8333, 0.4541], ["Ga", 1.0, 0.3333, 0.4541], ["N", 0.0, 0.5, 0.4397], ["N", 0.1667, 0.8333, 0.4397], ["N", 0.0, 0.0, 0.4397], ["N", 0.1667, 0.3333, 0.4397], ["N", 0.3333, 0.6667, 0.4397], ["N", 0.3333, 0.1667, 0.4397], ["N", 0.5, 0.5, 0.4397], ["N", 0.6667, 0.8333, 0.4397], ["N", 0.5, 0.0, 0.4397], ["N", 0.6667, 0.3333, 0.4397], ["N", 0.8333, 0.6667, 0.4397], ["N", 0.8333, 0.1667, 0.4397], ["Ga", 0.0, 0.5, 0.3959], ["Ga", 0.1667, 0.8333, 0.3959], ["Ga", 0.0, 0.0, 0.3959], ["Ga", 0.1667, 0.3333, 0.3959], ["Ga", 0.3333, 0.6667, 0.3959], ["Ga", 0.3333, 0.1667, 0.3959], ["Ga", 0.5, 0.5, 0.3959], ["Ga", 0.6667, 0.8333, 0.3959], ["Ga", 0.5, 0.0, 0.3959], ["Ga", 0.6667, 0.3333, 0.3959], ["Ga", 0.8333, 0.6667, 0.3959], ["Ga", 0.8333, 0.1667, 0.3959], ["N", 0.1667, 0.6667, 0.3815], ["N", 0.3333, 1.0, 0.3815], ["N", 0.1667, 0.1667, 0.3815], ["N", 0.3333, 0.5, 0.3815], ["N", 0.5, 0.8333, 0.3815], ["N", 0.5, 0.3333, 0.3815], ["N", 0.6667, 0.6667, 0.3815], ["N", 0.8333, 1.0, 0.3815], ["N", 0.6667, 0.1667, 0.3815], ["N", 0.8333, 0.5, 0.3815], ["N", 0.0, 0.8333, 0.3815], ["N", 1.0, 0.3333, 0.3815], ["H", 0.3333, 1.0, 0.3587], ["H", 0.1667, 0.1667, 0.3587], ["H", 0.3333, 0.5, 0.3587], ["H", 0.5, 0.8333, 0.3587], ["H", 0.6667, 0.6667, 0.3587], ["H", 0.6667, 0.1667, 0.3587], ["H", 0.8333, 0.5, 0.3587], ["H", 0.0, 0.8333, 0.3587], ["H", 1.0, 0.3333, 0.3587], ["Ga", 0.0008, 0.5036, 0.9996], ["Ga", 0.1711, 0.8378, 0.9986], ["Ga", 0.0043, 0.0042, 0.0001], ["Ga", 0.1709, 0.3376, 0.0018], ["Ga", 0.3342, 0.6687, 0.0013], ["Ga", 0.3353, 0.1724, 0.0013], ["Ga", 0.5022, 0.5062, 0.0026], ["Ga", 0.669, 0.8388, 0.0004], ["Ga", 0.508, 0.0055, 0.9965], ["Ga", 0.6622, 0.3363, 0.0001], ["Ga", 0.836, 0.6713, 0.9987], ["Ga", 0.8389, 0.175, 0.9987], ["N", 0.1671, 0.6697, 0.0141], ["N", 0.3405, 0.0048, 0.0129], ["N", 0.1674, 0.1687, 0.0154], ["N", 0.3352, 0.504, 0.0159], ["N", 0.5024, 0.8386, 0.0139], ["N", 0.5005, 0.3384, 0.0157], ["N", 0.6721, 0.6732, 0.0146], ["N", 0.8363, 0.0062, 0.0135], ["N", 0.6705, 0.1729, 0.0131], ["N", 0.8323, 0.5029, 0.0135], ["N", 0.0028, 0.8354, 0.0138], ["N", 0.0025, 0.339, 0.0144], ["Ga", 0.1664, 0.6671, 0.0579], ["Ga", 0.3349, 0.0002, 0.0572], ["Ga", 0.1666, 0.1666, 0.0586], ["Ga", 0.3334, 0.5005, 0.059], ["Ga", 0.5005, 0.8347, 0.0578], ["Ga", 0.5002, 0.3337, 0.0588], ["Ga", 0.6682, 0.6679, 0.0583], ["Ga", 0.834, 0.0012, 0.0577], ["Ga", 0.667, 0.167, 0.0573], ["Ga", 0.8332, 0.5006, 0.0576], ["Ga", 0.0005, 0.8333, 0.0576], ["Ga", 0.9999, 0.334, 0.058], ["N", 0.0, 0.5, 0.0725], ["N", 0.1667, 0.8333, 0.0725], ["N", 0.0, 0.0, 0.0725], ["N", 0.1667, 0.3333, 0.0725], ["N", 0.3333, 0.6667, 0.0725], ["N", 0.3333, 0.1667, 0.0725], ["N", 0.5, 0.5, 0.0725], ["N", 0.6667, 0.8333, 0.0725], ["N", 0.5, 0.0, 0.0725], ["N", 0.6667, 0.3333, 0.0725], ["N", 0.8333, 0.6667, 0.0725], ["N", 0.8333, 0.1667, 0.0725], ["Ga", 0.0, 0.5, 0.1164], ["Ga", 0.1667, 0.8333, 0.1164], ["Ga", 0.0, 0.0, 0.1164], ["Ga", 0.1667, 0.3333, 0.1164], ["Ga", 0.3333, 0.6667, 0.1164], ["Ga", 0.3333, 0.1667, 0.1164], ["Ga", 0.5, 0.5, 0.1164], ["Ga", 0.6667, 0.8333, 0.1164], ["Ga", 0.5, 0.0, 0.1164], ["Ga", 0.6667, 0.3333, 0.1164], ["Ga", 0.8333, 0.6667, 0.1164], ["Ga", 0.8333, 0.1667, 0.1164], ["N", 0.1667, 0.6667, 0.1307], ["N", 0.3333, 1.0, 0.1307], ["N", 0.1667, 0.1667, 0.1307], ["N", 0.3333, 0.5, 0.1307], ["N", 0.5, 0.8333, 0.1307], ["N", 0.5, 0.3333, 0.1307], ["N", 0.6667, 0.6667, 0.1307], ["N", 0.8333, 1.0, 0.1307], ["N", 0.6667, 0.1667, 0.1307], ["N", 0.8333, 0.5, 0.1307], ["N", 0.0, 0.8333, 0.1307], ["N", 1.0, 0.3333, 0.1307], ["Ga", 0.1667, 0.6667, 0.1746], ["Ga", 0.3333, 1.0, 0.1746], ["Ga", 0.1667, 0.1667, 0.1746], ["Ga", 0.3333, 0.5, 0.1746], ["Ga", 0.5, 0.8333, 0.1746], ["Ga", 0.5, 0.3333, 0.1746], ["Ga", 0.6667, 0.6667, 0.1746], ["Ga", 0.8333, 1.0, 0.1746], ["Ga", 0.6667, 0.1667, 0.1746], ["Ga", 0.8333, 0.5, 0.1746], ["Ga", 0.0, 0.8333, 0.1746], ["Ga", 1.0, 0.3333, 0.1746], ["N", 0.0, 0.5, 0.1889], ["N", 0.1667, 0.8333, 0.1889], ["N", 0.0, 0.0, 0.1889], ["N", 0.1667, 0.3333, 0.1889], ["N", 0.3333, 0.6667, 0.1889], ["N", 0.3333, 0.1667, 0.1889], ["N", 0.5, 0.5, 0.1889], ["N", 0.6667, 0.8333, 0.1889], ["N", 0.5, 0.0, 0.1889], ["N", 0.6667, 0.3333, 0.1889], ["N", 0.8333, 0.6667, 0.1889], ["N", 0.8333, 0.1667, 0.1889], ["Ga", 0.0, 0.5, 0.2328], ["Ga", 0.1667, 0.8333, 0.2328], ["Ga", 0.0, 0.0, 0.2328], ["Ga", 0.1667, 0.3333, 0.2328], ["Ga", 0.3333, 0.6667, 0.2328], ["Ga", 0.3333, 0.1667, 0.2328], ["Ga", 0.5, 0.5, 0.2328], ["Ga", 0.6667, 0.8333, 0.2328], ["Ga", 0.5, 0.0, 0.2328], ["Ga", 0.6667, 0.3333, 0.2328], ["Ga", 0.8333, 0.6667, 0.2328], ["Ga", 0.8333, 0.1667, 0.2328], ["N", 0.1667, 0.6667, 0.2471], ["N", 0.3333, 1.0, 0.2471], ["N", 0.1667, 0.1667, 0.2471], ["N", 0.3333, 0.5, 0.2471], ["N", 0.5, 0.8333, 0.2471], ["N", 0.5, 0.3333, 0.2471], ["N", 0.6667, 0.6667, 0.2471], ["N", 0.8333, 1.0, 0.2471], ["N", 0.6667, 0.1667, 0.2471], ["N", 0.8333, 0.5, 0.2471], ["N", 0.0, 0.8333, 0.2471], ["N", 1.0, 0.3333, 0.2471], ["H", 0.3333, 1.0, 0.27], ["H", 0.1667, 0.1667, 0.27], ["H", 0.3333, 0.5, 0.27], ["H", 0.5, 0.8333, 0.27], ["H", 0.6667, 0.6667, 0.27], ["H", 0.6667, 0.1667, 0.27], ["H", 0.8333, 0.5, 0.27], ["H", 0.0, 0.8333, 0.27], ["H", 1.0, 0.3333, 0.27], ["O", 0.4205, 0.4981, 0.9048], ["O", 0.5642, 0.0362, 0.8879], ["O", 0.8605, 0.142, 0.7781], ["Zr", 0.2367, 0.0552, 0.8183], ["Dy", 0.1821, 0.6805, 0.9297], ["Zr", 0.4969, 0.6714, 0.9346], ["O", 0.8128, 0.2975, 0.8363], ["O", 0.2406, 0.0786, 0.7247], ["Zr", 0.9517, 0.2202, 0.8207], ["O", 0.022, 0.5495, 0.6685], ["O", 0.1505, 0.203, 0.8375], ["O", 0.6562, 0.7383, 0.8374], ["Zr", 0.9424, 0.5557, 0.7467], ["Zr", 0.7748, 0.4429, 0.8115], ["O", 0.2948, 0.5939, 0.7987], ["O", 0.9582, 0.2292, 0.8716], ["O", 0.6922, 0.3342, 0.6686], ["Zr", 0.8117, 0.979, 0.7505], ["O", 0.347, 0.2568, 0.7994], ["O", 0.1432, 0.1775, 0.907], ["O", 0.1228, 0.4483, 0.9058], ["O", 0.649, 0.4565, 0.9039], ["O", 0.5285, 0.0377, 0.6704], ["O", 0.9592, 0.5916, 0.9009], ["Zr", 0.0079, 0.0708, 0.8732], ["O", 0.1039, 0.7185, 0.775], ["O", 0.1683, 0.6439, 0.87], ["Dy", 0.5831, 0.2441, 0.874], ["Zr", 0.1166, 0.1405, 0.7005], ["Zr", 0.1278, 0.8996, 0.7541], ["O", 0.6369, 0.4266, 0.8436], ["O", 0.7923, 0.6305, 0.6699], ["O", 0.5213, 0.8605, 0.7761], ["O", 0.391, 0.7291, 0.9037], ["O", 0.1711, 0.3383, 0.9611], ["O", 0.8623, 0.1967, 0.9569], ["Zr", 0.4697, 0.3554, 0.9322], ["Zr", 0.1708, 0.6735, 0.6946], ["Zr", 0.2886, 0.3945, 0.8115], ["O", 0.2075, 0.3258, 0.7286], ["O", 0.3378, 0.8737, 0.7217], ["O", 0.6697, 0.8298, 0.9582], ["Zr", 0.3001, 0.562, 0.875], ["O", 0.874, 0.0163, 0.8336], ["Dy", 0.2069, 0.0242, 0.9288], ["O", 0.2003, 0.8281, 0.8324], ["O", 0.3072, 0.0223, 0.7781], ["O", 0.9587, 0.5691, 0.8391], ["O", 0.4934, 0.5463, 0.7879], ["O", 0.7759, 0.5766, 0.727], ["O", 0.3007, 0.1493, 0.6693], ["O", 0.3392, 0.6686, 0.9601], ["Zr", 0.3786, 0.8972, 0.8666], ["O", 0.4997, 0.483, 0.6704], ["O", 0.6726, 0.7252, 0.9049], ["O", 0.8443, 0.3391, 0.7294], ["Zr", 0.9689, 0.4261, 0.872], ["O", 0.8323, 0.6713, 0.9555], ["O", 0.0441, 0.9436, 0.7903], ["O", 0.6728, 0.0105, 0.7244], ["O", 0.9511, 0.1503, 0.722], ["O", 0.4116, 0.1945, 0.9045], ["Zr", 0.6367, 0.4456, 0.695], ["O", 0.0072, 0.995, 0.9587], ["Zr", 0.8445, 0.8518, 0.9325], ["Zr", 0.8631, 0.8288, 0.8197], ["Zr", 0.8164, 0.4904, 0.9344], ["Zr", 0.7001, 0.0932, 0.9244], ["O", 0.5381, 0.2151, 0.7145], ["O", 0.2274, 0.8724, 0.8966], ["O", 0.561, 0.0256, 0.9562], ["O", 0.6415, 0.3553, 0.9585], ["Zr", 0.0423, 0.2602, 0.9293], ["Zr", 0.6263, 0.5879, 0.8688], ["O", 0.736, 0.8162, 0.7836], ["O", 0.9556, 0.4554, 0.7855], ["O", 0.1835, 0.3168, 0.6717], ["O", 0.7877, 0.3034, 0.9063], ["Zr", 0.6622, 0.607, 0.7619], ["O", 0.4995, 0.5205, 0.9612], ["O", 0.3144, 0.6267, 0.6717], ["O", 0.988, 0.516, 0.958], ["O", 0.1002, 0.5252, 0.73], ["O", 0.8395, 0.1816, 0.6681], ["O", 0.8479, 0.0314, 0.9119], ["O", 0.7005, 0.8307, 0.6701], ["O", 0.8261, 0.6415, 0.7914], ["Zr", 0.4876, 0.8308, 0.7337], ["O", 0.6811, 0.7669, 0.7293], ["O", 0.4181, 0.762, 0.8447], ["O", 0.12, 0.4367, 0.8391], ["O", 0.6488, 0.3928, 0.7751], ["O", 0.8391, 0.702, 0.857], ["Zr", 0.1411, 0.6317, 0.8121], ["O", 0.222, 0.8528, 0.6685], ["Zr", 0.3671, 0.0367, 0.6923], ["Zr", 0.7219, 0.19, 0.6983], ["Zr", 0.043, 0.7575, 0.8687], ["O", 0.0473, 0.7371, 0.7207], ["O", 0.0604, 0.9403, 0.8476], ["Zr", 0.5086, 0.7255, 0.8078], ["O", 0.4983, 0.4436, 0.728], ["O", 0.4154, 0.5119, 0.847], ["O", 0.4033, 0.0772, 0.8457], ["O", 0.1847, 0.8459, 0.9576], ["O", 0.9921, 0.9784, 0.6713], ["O", 0.3837, 0.6302, 0.7276], ["O", 0.1095, 0.3138, 0.7872], ["Dy", 0.4384, 0.2431, 0.7566], ["Zr", 0.3474, 0.4781, 0.7001], ["O", 0.3397, 0.1967, 0.9606], ["Zr", 0.8269, 0.8, 0.6946], ["Zr", 0.0228, 0.3232, 0.7477], ["O", 0.9601, 0.9314, 0.7311], ["O", 0.9941, 0.8901, 0.9016]]}, "structure_after_r2scan": {"lattice_angstrom": [[9.567, 5.524, 0.0], [-9.567, 5.524, 0.0], [0.0, 0.0, 44.632]], "sites_fractional": [["Ga", 0.002, 0.5019, 0.6296], ["Ga", 0.1711, 0.8313, 0.6284], ["Ga", 0.9959, 0.9932, 0.6292], ["Ga", 0.1658, 0.3289, 0.6297], ["Ga", 0.3304, 0.6588, 0.6293], ["Ga", 0.3274, 0.1636, 0.6279], ["Ga", 0.4998, 0.4967, 0.6278], ["Ga", 0.6677, 0.8311, 0.6295], ["Ga", 0.5034, 0.0009, 0.6289], ["Ga", 0.6696, 0.3285, 0.6271], ["Ga", 0.8274, 0.6568, 0.6288], ["Ga", 0.8354, 0.1661, 0.6282], ["N", 0.1695, 0.6658, 0.6136], ["N", 0.3359, 0.0007, 0.6141], ["N", 0.1603, 0.161, 0.6141], ["N", 0.3326, 0.494, 0.6143], ["N", 0.4988, 0.83, 0.6161], ["N", 0.4997, 0.329, 0.6148], ["N", 0.6648, 0.6634, 0.6139], ["N", 0.8333, 0.9977, 0.6144], ["N", 0.6682, 0.1634, 0.6132], ["N", 0.834, 0.4968, 0.6138], ["N", 0.9984, 0.8266, 0.6159], ["N", 0.0032, 0.3351, 0.6151], ["Ga", 0.1671, 0.6665, 0.5705], ["Ga", 0.334, 0.0002, 0.5706], ["Ga", 0.1654, 0.1661, 0.5705], ["Ga", 0.3329, 0.4991, 0.5706], ["Ga", 0.4997, 0.8328, 0.5714], ["Ga", 0.4999, 0.3327, 0.5706], ["Ga", 0.6665, 0.6665, 0.5705], ["Ga", 0.8334, 0.9998, 0.5707], ["Ga", 0.6668, 0.166, 0.5701], ["Ga", 0.8341, 0.5001, 0.5704], ["Ga", 0.9999, 0.8324, 0.5712], ["Ga", 0.0009, 0.3342, 0.5711], ["N", 0.0, 0.5, 0.5561], ["N", 0.1667, 0.8333, 0.5561], ["N", 0.0, 0.0, 0.5561], ["N", 0.1667, 0.3333, 0.5561], ["N", 0.3333, 0.6667, 0.5561], ["N", 0.3333, 0.1667, 0.5561], ["N", 0.5, 0.5, 0.5561], ["N", 0.6667, 0.8333, 0.5561], ["N", 0.5, 0.0, 0.5561], ["N", 0.6667, 0.3333, 0.5561], ["N", 0.8333, 0.6667, 0.5561], ["N", 0.8333, 0.1667, 0.5561], ["Ga", 0.0, 0.5, 0.5123], ["Ga", 0.1667, 0.8333, 0.5123], ["Ga", 0.0, 0.0, 0.5123], ["Ga", 0.1667, 0.3333, 0.5123], ["Ga", 0.3333, 0.6667, 0.5123], ["Ga", 0.3333, 0.1667, 0.5123], ["Ga", 0.5, 0.5, 0.5123], ["Ga", 0.6667, 0.8333, 0.5123], ["Ga", 0.5, 0.0, 0.5123], ["Ga", 0.6667, 0.3333, 0.5123], ["Ga", 0.8333, 0.6667, 0.5123], ["Ga", 0.8333, 0.1667, 0.5123], ["N", 0.1667, 0.6667, 0.4979], ["N", 0.3333, 1.0, 0.4979], ["N", 0.1667, 0.1667, 0.4979], ["N", 0.3333, 0.5, 0.4979], ["N", 0.5, 0.8333, 0.4979], ["N", 0.5, 0.3333, 0.4979], ["N", 0.6667, 0.6667, 0.4979], ["N", 0.8333, 1.0, 0.4979], ["N", 0.6667, 0.1667, 0.4979], ["N", 0.8333, 0.5, 0.4979], ["N", 0.0, 0.8333, 0.4979], ["N", 1.0, 0.3333, 0.4979], ["Ga", 0.1667, 0.6667, 0.4541], ["Ga", 0.3333, 1.0, 0.4541], ["Ga", 0.1667, 0.1667, 0.4541], ["Ga", 0.3333, 0.5, 0.4541], ["Ga", 0.5, 0.8333, 0.4541], ["Ga", 0.5, 0.3333, 0.4541], ["Ga", 0.6667, 0.6667, 0.4541], ["Ga", 0.8333, 1.0, 0.4541], ["Ga", 0.6667, 0.1667, 0.4541], ["Ga", 0.8333, 0.5, 0.4541], ["Ga", 0.0, 0.8333, 0.4541], ["Ga", 1.0, 0.3333, 0.4541], ["N", 0.0, 0.5, 0.4397], ["N", 0.1667, 0.8333, 0.4397], ["N", 0.0, 0.0, 0.4397], ["N", 0.1667, 0.3333, 0.4397], ["N", 0.3333, 0.6667, 0.4397], ["N", 0.3333, 0.1667, 0.4397], ["N", 0.5, 0.5, 0.4397], ["N", 0.6667, 0.8333, 0.4397], ["N", 0.5, 0.0, 0.4397], ["N", 0.6667, 0.3333, 0.4397], ["N", 0.8333, 0.6667, 0.4397], ["N", 0.8333, 0.1667, 0.4397], ["Ga", 0.0, 0.5, 0.3959], ["Ga", 0.1667, 0.8333, 0.3959], ["Ga", 0.0, 0.0, 0.3959], ["Ga", 0.1667, 0.3333, 0.3959], ["Ga", 0.3333, 0.6667, 0.3959], ["Ga", 0.3333, 0.1667, 0.3959], ["Ga", 0.5, 0.5, 0.3959], ["Ga", 0.6667, 0.8333, 0.3959], ["Ga", 0.5, 0.0, 0.3959], ["Ga", 0.6667, 0.3333, 0.3959], ["Ga", 0.8333, 0.6667, 0.3959], ["Ga", 0.8333, 0.1667, 0.3959], ["N", 0.1667, 0.6667, 0.3815], ["N", 0.3333, 1.0, 0.3815], ["N", 0.1667, 0.1667, 0.3815], ["N", 0.3333, 0.5, 0.3815], ["N", 0.5, 0.8333, 0.3815], ["N", 0.5, 0.3333, 0.3815], ["N", 0.6667, 0.6667, 0.3815], ["N", 0.8333, 1.0, 0.3815], ["N", 0.6667, 0.1667, 0.3815], ["N", 0.8333, 0.5, 0.3815], ["N", 0.0, 0.8333, 0.3815], ["N", 1.0, 0.3333, 0.3815], ["H", 0.3333, 1.0, 0.3587], ["H", 0.1667, 0.1667, 0.3587], ["H", 0.3333, 0.5, 0.3587], ["H", 0.5, 0.8333, 0.3587], ["H", 0.6667, 0.6667, 0.3587], ["H", 0.6667, 0.1667, 0.3587], ["H", 0.8333, 0.5, 0.3587], ["H", 0.0, 0.8333, 0.3587], ["H", 1.0, 0.3333, 0.3587], ["Ga", 0.9982, 0.5023, 0.9997], ["Ga", 0.1687, 0.8372, 0.9988], ["Ga", 0.0012, 0.0027, 0.9998], ["Ga", 0.1684, 0.3363, 0.0014], ["Ga", 0.3317, 0.6679, 0.0014], ["Ga", 0.3326, 0.1707, 0.0011], ["Ga", 0.4996, 0.5047, 0.0024], ["Ga", 0.6657, 0.8367, 0.0004], ["Ga", 0.5058, 0.0046, 0.9968], ["Ga", 0.6597, 0.3348, 0.0002], ["Ga", 0.8336, 0.6696, 0.9987], ["Ga", 0.8365, 0.1735, 0.9986], ["N", 0.1646, 0.6688, 0.0142], ["N", 0.3385, 0.0039, 0.013], ["N", 0.1648, 0.1674, 0.0151], ["N", 0.3328, 0.5027, 0.0158], ["N", 0.5001, 0.8374, 0.014], ["N", 0.4979, 0.337, 0.0156], ["N", 0.6696, 0.6716, 0.0145], ["N", 0.8335, 0.0046, 0.0134], ["N", 0.6689, 0.1719, 0.0132], ["N", 0.8301, 0.5018, 0.0136], ["N", 0.0002, 0.8344, 0.0137], ["N", 0.0006, 0.3378, 0.0143], ["Ga", 0.166, 0.667, 0.0579], ["Ga", 0.3346, 0.0002, 0.0573], ["Ga", 0.1662, 0.1665, 0.0584], ["Ga", 0.333, 0.5002, 0.0589], ["Ga", 0.5002, 0.8346, 0.0578], ["Ga", 0.4998, 0.3336, 0.0587], ["Ga", 0.6679, 0.6677, 0.0582], ["Ga", 0.8337, 0.001, 0.0576], ["Ga", 0.6668, 0.167, 0.0574], ["Ga", 0.8329, 0.5005, 0.0576], ["Ga", 0.0001, 0.8332, 0.0576], ["Ga", 0.9997, 0.3339, 0.058], ["N", 0.0, 0.5, 0.0725], ["N", 0.1667, 0.8333, 0.0725], ["N", 0.0, 0.0, 0.0725], ["N", 0.1667, 0.3333, 0.0725], ["N", 0.3333, 0.6667, 0.0725], ["N", 0.3333, 0.1667, 0.0725], ["N", 0.5, 0.5, 0.0725], ["N", 0.6667, 0.8333, 0.0725], ["N", 0.5, 0.0, 0.0725], ["N", 0.6667, 0.3333, 0.0725], ["N", 0.8333, 0.6667, 0.0725], ["N", 0.8333, 0.1667, 0.0725], ["Ga", 0.0, 0.5, 0.1164], ["Ga", 0.1667, 0.8333, 0.1164], ["Ga", 0.0, 0.0, 0.1164], ["Ga", 0.1667, 0.3333, 0.1164], ["Ga", 0.3333, 0.6667, 0.1164], ["Ga", 0.3333, 0.1667, 0.1164], ["Ga", 0.5, 0.5, 0.1164], ["Ga", 0.6667, 0.8333, 0.1164], ["Ga", 0.5, 0.0, 0.1164], ["Ga", 0.6667, 0.3333, 0.1164], ["Ga", 0.8333, 0.6667, 0.1164], ["Ga", 0.8333, 0.1667, 0.1164], ["N", 0.1667, 0.6667, 0.1307], ["N", 0.3333, 1.0, 0.1307], ["N", 0.1667, 0.1667, 0.1307], ["N", 0.3333, 0.5, 0.1307], ["N", 0.5, 0.8333, 0.1307], ["N", 0.5, 0.3333, 0.1307], ["N", 0.6667, 0.6667, 0.1307], ["N", 0.8333, 1.0, 0.1307], ["N", 0.6667, 0.1667, 0.1307], ["N", 0.8333, 0.5, 0.1307], ["N", 0.0, 0.8333, 0.1307], ["N", 1.0, 0.3333, 0.1307], ["Ga", 0.1667, 0.6667, 0.1746], ["Ga", 0.3333, 1.0, 0.1746], ["Ga", 0.1667, 0.1667, 0.1746], ["Ga", 0.3333, 0.5, 0.1746], ["Ga", 0.5, 0.8333, 0.1746], ["Ga", 0.5, 0.3333, 0.1746], ["Ga", 0.6667, 0.6667, 0.1746], ["Ga", 0.8333, 1.0, 0.1746], ["Ga", 0.6667, 0.1667, 0.1746], ["Ga", 0.8333, 0.5, 0.1746], ["Ga", 0.0, 0.8333, 0.1746], ["Ga", 1.0, 0.3333, 0.1746], ["N", 0.0, 0.5, 0.1889], ["N", 0.1667, 0.8333, 0.1889], ["N", 0.0, 0.0, 0.1889], ["N", 0.1667, 0.3333, 0.1889], ["N", 0.3333, 0.6667, 0.1889], ["N", 0.3333, 0.1667, 0.1889], ["N", 0.5, 0.5, 0.1889], ["N", 0.6667, 0.8333, 0.1889], ["N", 0.5, 0.0, 0.1889], ["N", 0.6667, 0.3333, 0.1889], ["N", 0.8333, 0.6667, 0.1889], ["N", 0.8333, 0.1667, 0.1889], ["Ga", 0.0, 0.5, 0.2328], ["Ga", 0.1667, 0.8333, 0.2328], ["Ga", 0.0, 0.0, 0.2328], ["Ga", 0.1667, 0.3333, 0.2328], ["Ga", 0.3333, 0.6667, 0.2328], ["Ga", 0.3333, 0.1667, 0.2328], ["Ga", 0.5, 0.5, 0.2328], ["Ga", 0.6667, 0.8333, 0.2328], ["Ga", 0.5, 0.0, 0.2328], ["Ga", 0.6667, 0.3333, 0.2328], ["Ga", 0.8333, 0.6667, 0.2328], ["Ga", 0.8333, 0.1667, 0.2328], ["N", 0.1667, 0.6667, 0.2471], ["N", 0.3333, 1.0, 0.2471], ["N", 0.1667, 0.1667, 0.2471], ["N", 0.3333, 0.5, 0.2471], ["N", 0.5, 0.8333, 0.2471], ["N", 0.5, 0.3333, 0.2471], ["N", 0.6667, 0.6667, 0.2471], ["N", 0.8333, 1.0, 0.2471], ["N", 0.6667, 0.1667, 0.2471], ["N", 0.8333, 0.5, 0.2471], ["N", 0.0, 0.8333, 0.2471], ["N", 1.0, 0.3333, 0.2471], ["H", 0.3333, 1.0, 0.27], ["H", 0.1667, 0.1667, 0.27], ["H", 0.3333, 0.5, 0.27], ["H", 0.5, 0.8333, 0.27], ["H", 0.6667, 0.6667, 0.27], ["H", 0.6667, 0.1667, 0.27], ["H", 0.8333, 0.5, 0.27], ["H", 0.0, 0.8333, 0.27], ["H", 1.0, 0.3333, 0.27], ["O", 0.4131, 0.4928, 0.9047], ["O", 0.5531, 0.0299, 0.8885], ["O", 0.8468, 0.1334, 0.7787], ["Zr", 0.2242, 0.0459, 0.8182], ["Dy", 0.1739, 0.6764, 0.9303], ["Zr", 0.488, 0.6652, 0.9346], ["O", 0.7991, 0.2899, 0.8367], ["O", 0.2259, 0.0711, 0.7243], ["Zr", 0.9376, 0.2111, 0.8213], ["O", 0.0228, 0.5454, 0.6693], ["O", 0.1334, 0.1954, 0.8374], ["O", 0.6428, 0.7243, 0.837], ["Zr", 0.931, 0.5501, 0.7463], ["Zr", 0.7608, 0.4345, 0.8114], ["O", 0.282, 0.5906, 0.8004], ["O", 0.9433, 0.2197, 0.8724], ["O", 0.6855, 0.332, 0.6687], ["Zr", 0.7982, 0.971, 0.7513], ["O", 0.3315, 0.2485, 0.7997], ["O", 0.1321, 0.1699, 0.9066], ["O", 0.1141, 0.4434, 0.9054], ["O", 0.6413, 0.4497, 0.9042], ["O", 0.5205, 0.0363, 0.6704], ["O", 0.954, 0.5859, 0.9011], ["Zr", 0.9933, 0.0618, 0.8734], ["O", 0.0879, 0.7114, 0.7754], ["O", 0.1605, 0.6386, 0.8678], ["Dy", 0.5729, 0.2371, 0.8741], ["Zr", 0.1065, 0.1376, 0.7003], ["Zr", 0.113, 0.8913, 0.754], ["O", 0.6247, 0.4194, 0.8439], ["O", 0.7847, 0.6281, 0.6701], ["O", 0.5142, 0.8538, 0.7759], ["O", 0.3782, 0.7208, 0.904], ["O", 0.1646, 0.334, 0.9606], ["O", 0.856, 0.1916, 0.9567], ["Zr", 0.4622, 0.3499, 0.9324], ["Zr", 0.1715, 0.6673, 0.6959], ["Zr", 0.2728, 0.3855, 0.8119], ["O", 0.1961, 0.3224, 0.7281], ["O", 0.3321, 0.8715, 0.722], ["O", 0.6609, 0.8236, 0.9583], ["Zr", 0.29, 0.5573, 0.8751], ["O", 0.8591, 0.0059, 0.8341], ["Dy", 0.198, 0.0184, 0.9284], ["O", 0.1887, 0.8221, 0.8323], ["O", 0.2934, 0.0161, 0.7777], ["O", 0.944, 0.5616, 0.8395], ["O", 0.4763, 0.5382, 0.7872], ["O", 0.7632, 0.5726, 0.7272], ["O", 0.2913, 0.1424, 0.6689], ["O", 0.3321, 0.6646, 0.9603], ["Zr", 0.3686, 0.8913, 0.8666], ["O", 0.4919, 0.4772, 0.6701], ["O", 0.6635, 0.7184, 0.9053], ["O", 0.8303, 0.3322, 0.7294], ["Zr", 0.9581, 0.4189, 0.8719], ["O", 0.826, 0.6662, 0.9556], ["O", 0.0313, 0.9346, 0.7907], ["O", 0.6632, 0.0084, 0.7247], ["O", 0.9411, 0.1401, 0.723], ["O", 0.4014, 0.1899, 0.9043], ["Zr", 0.6255, 0.4392, 0.6952], ["O", 0.9994, 0.9912, 0.9585], ["Zr", 0.8355, 0.8448, 0.9326], ["Zr", 0.8506, 0.8195, 0.8201], ["Zr", 0.8095, 0.4843, 0.9343], ["Zr", 0.6915, 0.0871, 0.9243], ["O", 0.5266, 0.2131, 0.7143], ["O", 0.2167, 0.8633, 0.8969], ["O", 0.5541, 0.0229, 0.9564], ["O", 0.636, 0.3511, 0.9587], ["Zr", 0.0349, 0.2553, 0.9291], ["Zr", 0.6146, 0.579, 0.869], ["O", 0.7241, 0.8064, 0.7838], ["O", 0.9401, 0.4484, 0.7856], ["O", 0.1779, 0.3128, 0.6714], ["O", 0.7788, 0.2974, 0.9064], ["Zr", 0.6482, 0.5995, 0.7625], ["O", 0.4923, 0.5152, 0.9612], ["O", 0.3089, 0.6206, 0.6702], ["O", 0.9822, 0.5119, 0.9581], ["O", 0.0846, 0.5155, 0.7306], ["O", 0.8321, 0.1765, 0.6686], ["O", 0.837, 0.0228, 0.912], ["O", 0.6885, 0.8258, 0.67], ["O", 0.8101, 0.6315, 0.7924], ["Zr", 0.4807, 0.8252, 0.7336], ["O", 0.6592, 0.7603, 0.7293], ["O", 0.4182, 0.7629, 0.8455], ["O", 0.1017, 0.425, 0.8389], ["O", 0.6306, 0.385, 0.7756], ["O", 0.8278, 0.6957, 0.8579], ["Zr", 0.1239, 0.6224, 0.8123], ["O", 0.217, 0.8459, 0.6689], ["Zr", 0.3563, 0.0305, 0.6924], ["Zr", 0.7105, 0.1842, 0.698], ["Zr", 0.0324, 0.7511, 0.8689], ["O", 0.0403, 0.7298, 0.7206], ["O", 0.048, 0.9333, 0.8477], ["Zr", 0.4964, 0.7183, 0.8082], ["O", 0.4851, 0.4399, 0.7278], ["O", 0.4014, 0.5038, 0.8469], ["O", 0.3934, 0.0712, 0.8457], ["O", 0.1785, 0.843, 0.9578], ["O", 0.9814, 0.9734, 0.6717], ["O", 0.3531, 0.6269, 0.7249], ["O", 0.0958, 0.3085, 0.7872], ["Dy", 0.422, 0.2377, 0.7565], ["Zr", 0.3378, 0.4732, 0.6996], ["O", 0.3327, 0.1906, 0.9604], ["Zr", 0.813, 0.7946, 0.6947], ["Zr", 0.0086, 0.3154, 0.748], ["O", 0.9413, 0.915, 0.7321], ["O", 0.9847, 0.8823, 0.9019]]}, "definitions": "The barrier for holes is the channel's valence edge less the insulator's, and that for electrons is the insulator's conduction edge less the channel's. By our own rule, the glass's valence edge passes over one filled level for every 20 anions, which in oxides usually puts it 0.2 to 0.7 eV under the highest, and with nitrogen can put it further. Its conduction edge passes over up to as many empty levels that are spread over fewer than ten atoms.", "run_times": ["r²SCAN and HSE06 on the channel's crystal in our DFT code (4 atoms): 11 s on 16 vCPUs (Intel Xeon).", "melt, quench and vibrations of the glass with PET-MAD, 6 runs (103 atoms): 957 to 1,817 s each on 4 vCPUs (AMD EPYC, Intel Xeon).", "r²SCAN relaxation of the glass in our DFT code, 6 runs (103 atoms): 109 to 394 s each on 16 vCPUs (AMD EPYC, Intel Xeon).", "levels of the glass in our DFT code, once with HSE06 and twice with dielectric-dependent PBE0, 6 runs (103 atoms): 258 to 409 s each on 16 vCPUs (AMD EPYC, Intel Xeon).", "melt and quench of the insulator on the channel with PET-MAD, 10 runs (283 atoms): 874 to 2,782 s each on 16 vCPUs (AMD EPYC, Intel Xeon).", "r²SCAN relaxation of the stack in our DFT code, 10 runs (373 atoms): 318 to 993 s each on 16 vCPUs (AMD EPYC, Intel Xeon)."]}